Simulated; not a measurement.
{"formula": "BaCaSn", "space_group": "Pnma", "property": "Seebeck coefficient against doping and temperature", "of": {"carriers": "holes"}, "method": {"name": "Boltzmann equation at a constant relaxation time, on HSE06's bands with spin–orbit coupling, as our own script fitted them to its levels and r²SCAN's", "program": "The DFT code and BoltzTraP2 26.3.1", "known_error": "In our tests on 16 doped crystals with gaps under 1 eV in r²SCAN, it missed 66 measured coefficients by 20 μV/K in the median, and nine in ten by under 70. Our checks add no k-points between the lines that a note describes, so a value can occasionally be off by several times what they show, above all where many bands cross near an edge, as in a supercell."}, "notes": ["The undoped values hang on the gap, and the coefficient above all on the assumption that electrons and holes have the same relaxation time. At 300 K they hold only for a perfect crystal, since a real one's defects can outnumber so few carriers.", "Each mass is that of one parabolic band with as many holes and the same conductivity or Seebeck coefficient. Those are of the holes alone, and count the undoped crystal's own among them.", "While one sign of carrier conducts, the coefficient depends on how the relaxation time changes with energy, and not on its length. The second set of values has scattering in proportion to the density of states, which in doped crystals missed measurements by more, nearly always falling short, and sometimes had the wrong sign.", "The highest power factor is sought among the dopings of 10¹⁷ to 10²¹ per cm³ that give the coefficient the carriers' own sign, and leave the Fermi level within 0.5 eV of the gap.", "Doping only moves the Fermi level in the static crystal's bands, which is crude at 10²¹ per cm³. Phonon drag and polarons are left out, and whether the crystal can be so doped or so heated isn't calculated."], "caution": "Some of these results are doubtful; see the notes after them.", "values": {"net_doping_per_cm3": [1e+18, 1e+19, 1e+20, 1e+21], "seebeck_coefficient_microvolt_per_K": {"300 K": [538, 341, 158, 40], "600 K": [458, 426, 235, 82], "900 K": [-152, 261, 288, 121]}, "seebeck_coefficient_with_scattering_by_density_of_states_microvolt_per_K": {"300 K": [470, 276, 113, -11], "600 K": [-88, 358, 182, 15], "900 K": [-331, -183, 207, 49]}, "seebeck_coefficient_by_axis_microvolt_per_K": {"a": {"300 K": [528, 332, 150, 27], "600 K": [555, 413, 219, 57], "900 K": [86, 370, 267, 91]}, "b": {"300 K": [548, 352, 166, 44], "600 K": [424, 436, 245, 91], "900 K": [-185, 235, 298, 130]}, "c": {"300 K": [521, 326, 160, 100], "600 K": [-20, 470, 301, 162], "900 K": [-375, -78, 363, 204]}}, "conductivity_over_relaxation_time_1e18_per_ohm_m_s": {"300 K": [0.04, 0.39, 3.4, 19], "600 K": [0.033, 0.28, 2.6, 17], "900 K": [0.25, 0.28, 1.9, 14]}, "conductivity_over_relaxation_time_by_axis_1e18_per_ohm_m_s": {"a": {"300 K": [0.06, 0.58, 4.9, 21], "600 K": [0.041, 0.37, 3.4, 18], "900 K": [0.17, 0.3, 2.4, 15]}, "b": {"300 K": [0.058, 0.57, 5.2, 33], "600 K": [0.054, 0.43, 4.1, 29], "900 K": [0.47, 0.48, 3.2, 25]}, "c": {"300 K": [0.0027, 0.027, 0.21, 2.3], "600 K": [0.0045, 0.022, 0.21, 2.4], "900 K": [0.11, 0.058, 0.23, 2.4]}}, "undoped_seebeck_coefficient_microvolt_per_K": {"300 K": -382, "600 K": -257, "900 K": -202}, "undoped_seebeck_coefficient_with_scattering_by_density_of_states_microvolt_per_K": {"300 K": -913, "600 K": -485, "900 K": -330}, "undoped_seebeck_coefficient_by_axis_microvolt_per_K": {"a": {"300 K": 376, "600 K": 112, "900 K": 17}, "b": {"300 K": -540, "600 K": -316, "900 K": -230}, "c": {"300 K": -958, "600 K": -531, "900 K": -384}}, "undoped_conductivity_over_relaxation_time_1e18_per_ohm_m_s": {"300 K": 3.8e-05, "600 K": 0.025, "900 K": 0.27}, "undoped_conductivity_over_relaxation_time_by_axis_1e18_per_ohm_m_s": {"a": {"300 K": 2.7e-05, "600 K": 0.016, "900 K": 0.17}, "b": {"300 K": 7.1e-05, "600 K": 0.048, "900 K": 0.52}, "c": {"300 K": 1.5e-05, "600 K": 0.011, "900 K": 0.12}}, "undoped_carriers_of_each_sign_per_cm3": {"300 K": 280000000000000.0, "600 K": 2.2e+17, "900 K": 3.1e+18}, "fermi_level_below_the_valence_band_top_eV": {"300 K": [-0.1, -0.04, 0.03, 0.19], "600 K": [-0.26, -0.14, -0.02, 0.17], "900 K": [-0.36, -0.27, -0.09, 0.13]}, "conductivity_mass_in_electron_masses": {"300 K": [0.7, 0.72, 0.82, 1.5], "600 K": [1.0, 1.0, 1.1, 1.7], "900 K": [1.4, 1.4, 1.5, 2.0]}, "seebeck_mass_in_electron_masses": {"300 K": [1.4, 1.4, 1.4, 1.3], "600 K": [1.4, 1.4, 1.4, 1.4], "900 K": [1.5, 1.5, 1.5, 1.5]}, "highest_power_factor_over_relaxation_time_1e10_W_per_m_K2_s": {"300 K": 8.6, "600 K": 16, "900 K": 23}, "doping_at_that_power_factor_per_cm3": {"300 K": 9e+19, "600 K": 2e+20, "900 K": 5e+20}, "seebeck_coefficient_at_that_power_factor_microvolt_per_K": {"300 K": 167, "600 K": 172, "900 K": 171}, "gap_of_these_bands_eV": 0.57}, "structure": {"cell": {"a": 8.898, "b": 5.318, "c": 9.674}, "sites": [["Ba", "4c", 0.0207, 0.25, 0.1818], ["Ca", "4c", 0.1441, 0.25, 0.5728], ["Sn", "4c", 0.2768, 0.25, 0.8929]], "relaxed_in": "r²SCAN", "starting_structure": "a calculated one from the Materials Project"}, "ground_state": {"method": "r²SCAN", "program": "dft", "energy_above_hull_meV_per_atom": 0, "magnetic_order": "none"}, "notes_on_the_results": {"notes": ["The bands are r²SCAN's, corrected by a fit to HSE06's own levels at 48 k-points. Near the edges the fit misses a point that is left out of it by about 11 meV, on average.", "The bands have a gap of 0.57 eV, against a gap of 0.47 eV in r²SCAN with spin–orbit coupling. HSE06 was made self-consistent on a thin k-mesh, which can widen a narrow gap by about 0.05 eV.", "Within 0.3 eV of their top, the valence bands have maxima at a point near k = (0, 0.06, 0) (2 valleys), at Γ (one valley, 0.11 eV lower), at Γ (one valley, 0.19 eV lower), at a point near k = (0, 0.1, 0.5) (2 valleys, 0.23 eV lower) and further off at other points. Here k is in the reciprocal axes of the conventional cell. Valleys with a barrier of under 15 meV between them count as one. Where two bands cross, the interpolation can make the crossing look like a valley.", "The sums count the calculated bands' states within 1.2 eV of the band edges, with BoltzTraP2's limit on the Fermi function's argument (fd._FD_XMAX) set to 60. For the second set, our script finds the mean squared velocity at each energy in bins of 0.005 meV, on up to eight randomly shifted k-meshes.", "BoltzTraP2 interpolated the bands from 480 k-points that symmetry leaves distinct, and misses further points near the edges by about 1 meV. The crystal's lattice planes lie up to 9.7 Å apart, so each k-point near a band edge was put on a line of 12 across the zone, at right angles to those planes. As a check, the sums were repeated with lines of half as many, and with a Fourier series that is smoother from one line to the next, each time with other random shifts. That changes the given tables of Seebeck coefficients and conductivities by 5% or less, with a coefficient's size taken as at least 86 μV/K and at most 500.", "The undoped crystal's own electrons and holes change the coefficient by 10 μV/K or more up to 10¹⁸ per cm³ at 600 K and up to 10¹⁹ at 900 K, and the second set's often at heavier doping and lower temperature too. Those values, of which some even have their sign reversed, hang on the gap, and on giving electrons and holes the same relaxation time.", "The values without an axis are for grains of all orientations side by side. It can conduct under 5% as well along c as it does at best, so the coefficient there is of little use, and a few carriers of the other sign can set it.", "The remaining notes are on the crystal's structure and ground state.", "At its size, the gap in r²SCAN is typically 20 to 40% too narrow, by our tests, and can be under half the real one."]}, "run_times": {"this_property": ["r²SCAN+SOC single point with band energies, 11 runs (12 atoms, 54 k-points): from 18 s (bands at 4 k-points) to 7.2 min (bands at 94 k-points) on 16 vCPUs, summing to 18 min.", "Gaussian-process model of a hybrid's correction to the bands, 4 runs: 2 s each on 4 vCPUs (AMD EPYC), summing to 8 s.", "HSE06+SOC single point with band energies, 3 runs (12 atoms, 8 k-points, light settings): from 3.6 min (bands at 12 k-points) to 5.0 min (bands at 18 k-points) on 16 vCPUs (AMD EPYC), summing to 12 min.", "BoltzTraP2, band interpolation and Boltzmann transport, 3 runs (12 atoms, 17 bands): from 14 s to 24 s (both of those: 480 irreducible k-points) on 4 vCPUs (AMD EPYC), summing to 60 s.", "BoltzTraP2, band interpolation and search for valleys (12 atoms, 17 bands, 205 irreducible k-points): 8 s on 4 vCPUs (AMD EPYC).", "Together these used 8.1 vCPU-hours."]}}